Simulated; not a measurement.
{"formula": "CuV2S4", "space_group": "Fd-3m", "property": "formation and cohesive energy", "units": {"formation energy": "eV per atom", "cohesive energy": "eV per atom"}, "notes": ["These energies are for 0 K, without zero-point motion, and without spin–orbit coupling unless their method names it.", "The starting structure is a calculated one from the Materials Project, with 14 atoms in the primitive cell.", "Each ground state has the lowest of a few collinear magnetic orders, which needn't be the real crystal's.", "A method without structure_from relaxed the crystal itself. Its time sums all of its runs on this crystal, with any search of magnetic orders. A method with structure_from starts from that ground state, whose runs its time leaves out, and so does one with relaxed_again_from, which then relaxes the crystal by its own method. Runs on elements and free atoms, which many crystals share, are mostly left out too. Machines differ, so like runs' times can differ severalfold. K-points are counted before symmetry."], "notes_on_several_methods": [{"methods": ["LDA", "BLYP", "PBE", "PBEsol", "revPBE", "RPBE", "BEEF-vdW", "optB86b-vdW", "optB88-vdW", "PBE+D3", "rev-vdW-DF2", "revPBE+D3", "rVV10", "vdW-DF-cx", "vdW-DF2", "vdW-DF3-opt2", "LAK", "MS2", "revTPSS", "r²SCAN", "r²SCAN+D3", "r²SCAN+D4", "r²SCAN+rVV10", "SCAN"], "note": "The ground state's runs didn't search the filling of the open d or f shell, so a state of lower energy, perhaps with a gap, may have been missed."}], "calculated": {"the local density approximation": [{"method": "LDA", "program": "our DFT code", "notes": ["Its PAW files were made for PBE, and in tests two programs' LDA formation energies typically differed by 0.01 eV per atom, and by 0.02 in oxides."], "values": {"formation energy": -0.868}, "magnetic_order": "antiferromagnetic, undecided", "vCPU_hours": 0.69, "longest_run": "Our DFT code, LDA single point with band energies (14 atoms, 432 k-points, bands at 171 k-points, spin-polarised): 50 s on 16 vCPUs (Intel Xeon)"}], "GGAs": [{"method": "BLYP", "program": "our DFT code", "values": {"formation energy": -0.804}, "magnetic_order": "antiferromagnetic, undecided", "vCPU_hours": 1.0, "longest_run": "Our DFT code, BLYP single point (28 atoms, 64 k-points, spin-polarised, light settings): 54 s on 4 vCPUs (Intel Xeon)"}, {"method": "PBE", "program": "our DFT code", "values": {"formation energy": -0.779}, "magnetic_order": "antiferromagnetic", "vCPU_hours": 0.65, "longest_run": "Our DFT code, PBE single point (28 atoms, 64 k-points, spin-polarised, light settings): 71 s on 4 vCPUs (Intel Xeon)"}, {"method": "PBEsol", "program": "our DFT code", "values": {"formation energy": -0.83}, "magnetic_order": "antiferromagnetic", "vCPU_hours": 0.79, "longest_run": "Our DFT code, PBEsol single point (14 atoms, 4×4×4 k-mesh, spin-polarised, light settings): 75 s on 4 vCPUs (Intel Xeon)"}, {"method": "revPBE", "program": "our DFT code", "values": {"formation energy": -0.713}, "magnetic_order": "antiferromagnetic, undecided", "vCPU_hours": 0.79, "longest_run": "Our DFT code, revPBE single point (28 atoms, 64 k-points, spin-polarised, light settings): 64 s on 4 vCPUs (Intel Xeon)"}, {"method": "RPBE", "program": "our DFT code", "values": {"formation energy": -0.704}, "magnetic_order": "ferromagnetic, undecided", "vCPU_hours": 1.1, "longest_run": "Our DFT code, RPBE single point (28 atoms, 64 k-points, spin-polarised, light settings): 74 s on 4 vCPUs (Intel Xeon)"}], "GGAs with dispersion forces": [{"method": "BEEF-vdW", "program": "VASP 6.6.1", "values": {"formation energy": -0.772}, "magnetic_order": "ferromagnetic"}, {"method": "optB86b-vdW", "program": "VASP 6.6.1", "values": {"formation energy": -0.846}, "magnetic_order": "antiferromagnetic"}, {"method": "optB88-vdW", "program": "VASP 6.6.1", "values": {"formation energy": -0.878}, "magnetic_order": "antiferromagnetic"}, {"method": "PBE+D3", "program": "our DFT code", "values": {"formation energy": -0.805}, "magnetic_order": "antiferromagnetic", "vCPU_hours": 0.81, "longest_run": "Our DFT code, PBE+D3 single point (28 atoms, 108 k-points, spin-polarised, light settings): 29 s on 16 vCPUs (AMD EPYC)"}, {"method": "rev-vdW-DF2", "program": "VASP 6.6.1", "values": {"formation energy": -0.848}, "magnetic_order": "antiferromagnetic"}, {"method": "revPBE+D3", "program": "our DFT code", "values": {"formation energy": -0.799}, "magnetic_order": "antiferromagnetic, undecided", "vCPU_hours": 2.1, "longest_run": "Our DFT code, revPBE+D3 relaxation (14 atoms, 384 k-points, spin-polarised, 3 steps): 97 s on 16 vCPUs (Intel Xeon)"}, {"method": "rVV10", "program": "VASP 6.6.1", "values": {"formation energy": -0.818}, "magnetic_order": "antiferromagnetic"}, {"method": "vdW-DF-cx", "program": "VASP 6.6.1", "values": {"formation energy": -0.841}, "magnetic_order": "antiferromagnetic"}, {"method": "vdW-DF2", "program": "VASP 6.6.1", "values": {"formation energy": -0.877}, "magnetic_order": "ferromagnetic"}, {"method": "vdW-DF3-opt2", "program": "VASP 6.6.1", "values": {"formation energy": -0.855}, "magnetic_order": "antiferromagnetic"}], "meta-GGAs": [{"method": "LAK", "program": "VASP 6.6.1", "values": {"formation energy": -1.003}, "magnetic_order": "ferromagnetic", "notes_on_the_results": {"notes": ["Its formation energy is from fcc Cu (space group Fm-3m), bcc V (space group Im-3m, antiferromagnetic in LAK, unlike the real metal) and orthorhombic S₈ (space group Fddd)."]}}, {"method": "MS2", "program": "VASP 6.6.1", "notes": ["In our tests on magnetic metals, MS2's runs in VASP on one structure settled in states up to 0.17 eV per atom apart."], "values": {"formation energy": -0.898}, "magnetic_order": "ferrimagnetic", "notes_on_the_results": {"notes": ["Its ground state is ferrimagnetic by opposed spins, unequal in size or number, on sites that are all alike in the starting structure."]}}, {"method": "revTPSS", "program": "VASP 6.6.1", "notes": ["In our tests this functional took one or more elements, which it isn't run on, to energies that seem too low by over 0.1 eV per atom. A compound could do the same."], "values": {"formation energy": -0.752}, "magnetic_order": "antiferromagnetic"}, {"method": "r²SCAN", "program": "our DFT code", "values": {"formation energy": -0.996, "cohesive energy": 4.58}, "magnetic_order": "ferromagnetic", "vCPU_hours": 0.88, "longest_run": "Our DFT code, r²SCAN single point (28 atoms, 64 k-points, spin-polarised, light settings): 36 s on 16 vCPUs (Intel Xeon)"}, {"method": "r²SCAN", "program": "VASP 6.6.1", "values": {"formation energy": -1.006, "cohesive energy": 4.56}, "magnetic_order": "ferromagnetic"}, {"method": "r²SCAN+D3", "program": "our DFT code", "values": {"formation energy": -0.993}, "magnetic_order": "ferromagnetic", "vCPU_hours": 0.76, "longest_run": "Our DFT code, r²SCAN+D3 single point with band energies (14 atoms, 7×7×7 k-mesh, bands at 2 k-points, spin-polarised): 35 s on 4 vCPUs (Intel Xeon)"}, {"method": "r²SCAN+D4", "program": "our DFT code", "values": {"formation energy": -1.015}, "magnetic_order": "ferromagnetic", "vCPU_hours": 1.0, "longest_run": "Our DFT code, r²SCAN+D4 single point (28 atoms, 64 k-points, spin-polarised, light settings): 54 s on 16 vCPUs (Intel Xeon)"}, {"method": "r²SCAN+rVV10", "program": "our DFT code", "values": {"formation energy": -1.007, "cohesive energy": 4.77}, "magnetic_order": "ferromagnetic", "vCPU_hours": 0.97, "longest_run": "Our DFT code, r²SCAN+rVV10 relaxation (14 atoms, 6×6×6 k-mesh, spin-polarised, 5 steps): 40 s on 16 vCPUs (Intel Xeon)"}, {"method": "SCAN", "program": "VASP 6.6.1", "values": {"formation energy": -0.988}, "magnetic_order": "ferromagnetic", "notes_on_the_results": {"notes": ["Its formation energy is from fcc Cu (space group Fm-3m), bcc V (space group Im-3m, ferromagnetic in SCAN, unlike the real metal) and orthorhombic S₈ (space group Fddd)."]}}], "hybrid functionals": [{"method": "HSE06", "program": "our DFT code", "values": {"formation energy": -1.046}, "magnetic_order": "ferromagnetic, undecided", "vCPU_hours": 41, "longest_run": "Our DFT code, HSE06 relaxation (14 atoms, 4×4×4 k-mesh, spin-polarised, 4 steps): 41 min on 16 vCPUs (Intel Xeon)", "notes_on_the_results": {"notes": ["Its formation energy is from fcc Cu (space group Fm-3m), bcc V (space group Im-3m, ferromagnetic in the lowest state that our search found in HSE06, unlike the real metal; the moments lower it by about 35 meV per atom) and orthorhombic S₈ (space group Fddd)."]}}, {"method": "HSE06+D3", "program": "our DFT code", "values": {"formation energy": -1.019}, "magnetic_order": "ferromagnetic, undecided", "vCPU_hours": 48, "longest_run": "Our DFT code, HSE06+D3 relaxation (14 atoms, 4×4×4 k-mesh, spin-polarised, 4 steps): 78 min on 16 vCPUs (Intel Xeon)", "notes_on_the_results": {"notes": ["Its formation energy is from fcc Cu (space group Fm-3m), bcc V (space group Im-3m, ferromagnetic in the lowest state that our search found in HSE06+D3, unlike the real metal; the moments lower it by about 35 meV per atom) and orthorhombic S₈ (space group Fddd)."]}}, {"method": "HSEsol", "program": "our DFT code", "values": {"formation energy": -1.054}, "magnetic_order": "ferromagnetic, undecided", "vCPU_hours": 34, "longest_run": "Our DFT code, HSEsol relaxation (14 atoms, 4×4×4 k-mesh, spin-polarised, 5 steps): 31 min on 16 vCPUs (AMD EPYC)", "notes_on_the_results": {"notes": ["Its formation energy is from fcc Cu (space group Fm-3m), bcc V (space group Im-3m, ferromagnetic in the lowest state that our search found in HSEsol, unlike the real metal) and orthorhombic S₈ (space group Fddd)."]}}, {"method": "r²SCAN0", "program": "our DFT code", "values": {"formation energy": -1.236}, "magnetic_order": "ferrimagnetic", "vCPU_hours": 62, "longest_run": "Our DFT code, r²SCAN0 relaxation (14 atoms, 4×4×4 k-mesh, spin-polarised, 8 steps): 59 min on 16 vCPUs (AMD EPYC)", "notes_on_the_results": {"notes": ["Its relaxed structure has space group Imma, to within 0.1 Å.", "Its formation energy is from fcc Cu (space group Fm-3m), bcc V (space group Im-3m, ferromagnetic in the lowest state that our search found in r²SCAN0, unlike the real metal) and orthorhombic S₈ (space group Fddd)."]}}]}, "without_a_value": [{"methods": ["PBE+U in our DFT code"], "why": "It ran, and gave no value of this that we count."}, {"methods": ["AM05 in VASP"], "why": "It ran, and gave no value of this that we count. Its report says: Elemental S couldn't be calculated in AM05, so there is no formation energy."}]}